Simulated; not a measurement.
{"material": "amorphous SiO₂/largely crystalline HfO₂ with an oxide layer of 75% Ca and 25% Ti", "family": "dipole layers between amorphous silica and largely crystalline hafnia", "design": {"dopant": "Ti", "codopant": "Ca", "share": 75}, "added_cations_1e14_per_cm2": {"Ca": 5.44, "Ti": 1.81}, "method": "Learned potentials made this structure. NEP89 quenched the two films, and PET-MAD relaxed them, and then, with every mass set to 25 u, melted the middle of the stack at 5000 K, held it at 3200 K for 4.5 ps, cooled it to 1400 K in 9 ps and then to 100 K, and relaxed it. r²SCAN at 500 eV (PAW, Γ point, dipole correction) then relaxed it for up to 12 steps, towards 0.12 eV/Å. Atoms tagged 0 stayed where the potentials put them, and those tagged 2 moved as one body. The undoped stacks' and crystalline oxides' values were calculated beforehand in the DFT code, with the same PAW files. A threshold shift is the vacuum step of a blank, which is the same stack with a layer of HfO₂, less this stack's.", "check_against_measurements": "This method missed its check: for six elements, differences between mean shifts were 0.32 V off, where 0.25 was allowed and predicting no change gives 0.44. That supports a large change's direction, and not its size. The other quantities are unchecked. No measured shift was compared for Ca. Measured with Ti alone, in other stacks: about +0.25 V for 1 nm of its oxide (Maeng et al., Applied Physics Letters 96, 082905, 2010).", "limits": "There is no silicon channel, gate metal or fixed charge, and the layer was put at the interface by hand. The potentials have no explicit long-range electrostatics. PET-MAD's energies favour large dipoles more than r²SCAN's do, so it probably exaggerates differences between layers. The slab's free faces can set its gap. The melt's height is fixed by an assumed volume for each oxide, which the added thickness mostly repeats.", "note": "This is one small glass. Its step scatters from glass to glass by 0.6 to 1.2 V, depending on the layer, so only the mean of many is a prediction. A state's shares are as the DFT code divides it among the atoms, and another division would give other shares.", "zero_of_the_shifts": "The blank only adds HfO₂ to HfO₂, which should shift nothing, yet its vacuum step lies 0.26 ± 0.05 V from that of the stack with no layer, for an unknown cause. So the zero of these shifts is unsure by about that much, and those from the blank were mostly more negative than the measured ones.", "threshold_shift_of_all_cells_V": {"mean": -0.563, "standard_error": 0.072, "cells": 128, "mean_from_the_stack_with_no_layer": -0.298}, "r2SCAN": {"vacuum_step_hafnia_less_silica_eV": -0.897, "slab_gap_eV": 3.795, "highest_filled_state_shares": {"O": 0.94, "Si": 0.0, "Hf": 0.03, "Ti": 0.01, "Ca": 0.02}, "lowest_empty_state_shares": {"O": 0.22, "Si": 0.02, "Hf": 0.01, "Ti": 0.73, "Ca": 0.01}, "threshold_shift_V": -0.623, "largest_force_left_eV_per_angstrom": 0.086, "dopants": {"Ca": {"effective_coordination_number": 5.29, "oxygen_bond_angstrom": 2.342, "share_of_its_oxygens_on_Si": 0.43, "share_of_its_oxygens_on_Hf": 0.61}, "Ti": {"effective_coordination_number": 3.93, "oxygen_bond_angstrom": 1.822, "share_of_its_oxygens_on_Si": 0.5, "share_of_its_oxygens_on_Hf": 0.38}}, "Si_O_Si_bridges": 43, "oxygens_on_one_Si": 10, "O_O_bonds": 0}, "structure_from_the_learned_potentials": {"cell_angstrom": [10.5, 10.5, 29.0], "elements": "O Si O Si O O O Si O O Si Si O O Si Si O Si O Si O O O O O O Si O O Si Si O Si O O O O O O O O O Si O Si Si Si Si O O O O O O O O Si Si O O O O Si Si O O Si O O O O Si O O Hf O Hf O O O O O O O Hf Hf O Hf O O O O O O O O O O O Hf O Hf O O O Hf Hf O Hf O Hf O O O O Hf O O O O O Hf Hf Hf O Hf O Hf O O O O O Hf Hf O Hf Hf Hf O Hf O Hf O Ti Ca O O Ca O O O Ca Ca O O O O Ti Ca Ca O", "tags": "100110101110011100010110001110011100100000011001011110001000101100111110121121111111111222122111222222212111222122212121222111112221211222211122111111111111111111", "positions_angstrom": [[5.876, 1.572, 12.635], [8.084, 5.656, 6.735], [2.458, 1.23, 7.931], [0.209, 0.195, 12.667], [4.015, 6.08, 10.044], [4.621, 7.228, 5.64], [2.463, 2.921, 10.026], [8.967, 0.831, 7.319], [3.792, 7.173, 12.374], [5.628, 8.093, 10.594], [3.144, 3.335, 11.484], [7.81, 8.662, 6.936], [7.625, 8.585, 8.569], [8.162, 6.729, 10.641], [3.002, 6.24, 11.306], [6.505, 9.125, 9.675], [8.011, 5.58, 8.363], [2.859, 3.557, 5.902], [8.404, 7.239, 6.408], [7.884, 6.726, 12.222], [5.014, 1.647, 7.378], [9.992, 3.272, 12.697], [7.396, 3.488, 11.739], [6.356, 9.006, 6.304], [0.539, 3.223, 8.099], [4.599, 8.04, 8.103], [6.042, 2.618, 11.446], [9.414, 4.512, 10.439], [8.368, 7.035, 15.379], [5.016, 5.669, 6.054], [3.93, 6.607, 8.529], [7.199, 9.994, 10.869], [1.224, 7.392, 9.335], [0.855, 6.522, 14.54], [9.648, 1.973, 6.37], [4.716, 5.544, 7.632], [0.664, 0.481, 11.074], [10.43, 6.488, 9.087], [6.643, 5.344, 5.97], [5.637, 10.237, 8.893], [2.336, 6.854, 8.287], [2.965, 3.714, 7.513], [6.07, 1.26, 8.525], [8.622, 5.442, 12.872], [5.286, 7.79, 12.184], [10.417, 3.417, 6.581], [4.815, 8.59, 6.574], [8.458, 9.535, 11.735], [9.85, 0.458, 8.614], [9.048, 0.214, 12.653], [0.902, 3.478, 15.453], [2.927, 2.308, 12.683], [1.718, 7.104, 10.85], [3.967, 4.629, 5.307], [7.546, 1.38, 7.877], [0.984, 8.976, 9.179], [3.758, 9.952, 15.799], [3.644, 0.997, 6.789], [3.87, 9.921, 6.359], [9.304, 4.615, 6.35], [4.748, 3.612, 11.33], [1.226, 3.705, 5.598], [9.034, 5.834, 9.588], [8.884, 4.073, 11.907], [8.76, 9.914, 6.531], [3.258, 1.998, 5.542], [0.031, 10.102, 9.821], [5.478, 9.049, 13.118], [6.11, 2.082, 9.894], [7.629, 10.118, 16.39], [9.512, 9.117, 10.603], [2.073, 2.758, 8.466], [8.655, 5.199, 19.569], [3.219, 9.096, 21.871], [1.54, 3.804, 18.362], [9.946, 7.74, 17.944], [1.467, 7.981, 22.157], [1.354, 7.769, 19.936], [8.531, 7.71, 20.068], [4.294, 0.845, 15.183], [10.192, 2.772, 18.124], [6.412, 4.92, 18.44], [6.811, 2.334, 17.824], [0.636, 1.126, 13.898], [1.298, 9.082, 18.085], [2.999, 6.43, 19.617], [2.936, 10.133, 17.216], [10.217, 0.068, 23.26], [8.466, 4.166, 23.686], [4.965, 4.165, 23.693], [1.371, 10.393, 19.58], [8.469, 1.36, 23.634], [1.469, 9.42, 23.683], [4.976, 7.359, 19.922], [3.07, 2.654, 17.591], [1.428, 5.15, 20.001], [10.216, 9.096, 21.87], [8.466, 9.418, 23.685], [4.966, 6.608, 23.636], [3.218, 5.316, 23.262], [10.214, 1.318, 21.675], [3.219, 0.065, 23.262], [1.464, 6.61, 23.628], [1.397, 2.504, 19.966], [1.463, 1.361, 23.632], [8.357, 3.739, 18.195], [10.287, 6.404, 19.545], [8.455, 2.772, 15.015], [6.717, 0.066, 23.262], [3.219, 3.846, 21.871], [8.465, 2.73, 22.16], [5.255, 10.365, 19.134], [6.713, 3.847, 21.872], [3.219, 1.319, 21.68], [4.967, 9.417, 23.689], [10.253, 1.177, 19.468], [6.712, 6.57, 21.68], [2.983, 9.174, 14.606], [6.714, 9.097, 21.87], [8.281, 0.001, 19.453], [10.216, 6.568, 21.675], [8.466, 7.981, 22.159], [6.715, 5.315, 23.264], [10.094, 6.49, 16.148], [5.066, 2.57, 19.881], [8.48, 9.272, 17.903], [8.824, 4.898, 16.696], [4.909, 8.691, 18.185], [1.47, 4.168, 23.685], [3.218, 6.569, 21.678], [4.97, 1.36, 23.638], [5.304, 3.652, 15.91], [8.468, 6.607, 23.629], [4.946, 3.596, 17.859], [6.952, 6.5, 19.578], [10.218, 3.844, 21.87], [4.967, 7.979, 22.161], [1.468, 2.73, 22.158], [10.218, 5.316, 23.259], [3.527, 4.968, 18.419], [6.682, 1.281, 19.591], [6.78, 7.897, 18.088], [4.966, 2.729, 22.162], [6.715, 1.321, 21.678], [10.19, 2.678, 14.458], [6.607, 1.571, 15.448], [5.028, 8.991, 16.209], [0.628, 5.553, 17.743], [7.364, 4.864, 15.02], [6.324, 6.584, 12.675], [0.714, 8.56, 16.036], [3.084, 7.797, 18.13], [3.228, 1.101, 19.391], [3.057, 2.824, 15.025], [10.2, 10.39, 17.801], [8.25, 8.239, 12.724], [0.678, 9.174, 13.006], [2.549, 4.818, 11.879], [1.375, 8.24, 14.418], [6.954, 8.634, 14.865], [4.087, 0.344, 12.899], [8.408, 2.49, 20.019]]}, "structure_after_r2SCAN": {"cell_angstrom": [10.5, 10.5, 29.0], "elements": "O Si O Si O O O Si O O Si Si O O Si Si O Si O Si O O O O O O Si O O Si Si O Si O O O O O O O O O Si O Si Si Si Si O O O O O O O O Si Si O O O O Si Si O O Si O O O O Si O O Hf O Hf O O O O O O O Hf Hf O Hf O O O O O O O O O O O Hf O Hf O O O Hf Hf O Hf O Hf O O O O Hf O O O O O Hf Hf Hf O Hf O Hf O O O O O Hf Hf O Hf Hf Hf O Hf O Hf O Ti Ca O O Ca O O O Ca Ca O O O O Ti Ca Ca O", "tags": "100110101110011100010110001110011100100000011001011110001000101100111110121121111111111222122111222222212111222122212121222111112221211222211122111111111111111111", "positions_angstrom": [[5.919, 1.58, 12.623], [8.084, 5.656, 6.735], [2.458, 1.23, 7.931], [0.171, 0.292, 12.596], [4.004, 6.033, 10.026], [4.621, 7.228, 5.64], [2.503, 2.942, 9.994], [8.967, 0.831, 7.319], [3.833, 7.105, 12.352], [5.644, 8.029, 10.518], [3.181, 3.329, 11.44], [7.81, 8.662, 6.936], [7.625, 8.585, 8.569], [8.2, 6.742, 10.643], [3.006, 6.202, 11.294], [6.507, 9.114, 9.657], [8.011, 5.58, 8.363], [2.859, 3.557, 5.902], [8.404, 7.239, 6.408], [7.948, 6.764, 12.231], [5.014, 1.647, 7.378], [10.047, 3.307, 12.713], [7.439, 3.483, 11.754], [6.356, 9.006, 6.304], [0.539, 3.223, 8.099], [4.599, 8.04, 8.103], [6.08, 2.63, 11.44], [9.43, 4.495, 10.413], [8.291, 6.993, 15.067], [5.016, 5.669, 6.054], [3.93, 6.607, 8.529], [7.168, 9.998, 10.851], [1.224, 7.392, 9.337], [0.796, 6.48, 14.113], [9.648, 1.973, 6.37], [4.716, 5.544, 7.632], [0.652, 0.565, 11.012], [10.43, 6.488, 9.087], [6.643, 5.344, 5.97], [5.637, 10.237, 8.893], [2.336, 6.854, 8.287], [2.965, 3.714, 7.513], [6.07, 1.26, 8.525], [8.67, 5.45, 12.831], [5.308, 7.75, 12.107], [10.417, 3.417, 6.581], [4.815, 8.59, 6.574], [8.452, 9.589, 11.702], [9.85, 0.458, 8.614], [9.012, 0.326, 12.565], [0.995, 3.465, 15.523], [2.925, 2.226, 12.548], [1.736, 7.098, 10.852], [3.967, 4.629, 5.307], [7.546, 1.38, 7.877], [0.984, 8.976, 9.179], [3.677, 9.914, 15.476], [3.644, 0.997, 6.789], [3.87, 9.921, 6.359], [9.304, 4.615, 6.35], [4.787, 3.632, 11.355], [1.226, 3.705, 5.598], [9.038, 5.832, 9.587], [8.93, 4.081, 11.897], [8.76, 9.914, 6.531], [3.258, 1.998, 5.542], [0.036, 10.118, 9.806], [5.488, 9.054, 12.966], [6.106, 2.089, 9.892], [7.503, 10.088, 16.151], [9.492, 9.158, 10.566], [2.073, 2.758, 8.466], [8.576, 5.138, 19.128], [3.131, 9.046, 21.411], [1.449, 3.722, 17.771], [9.865, 7.691, 17.531], [1.379, 7.932, 21.696], [1.253, 7.703, 19.506], [8.432, 7.676, 19.593], [4.306, 0.791, 14.928], [10.09, 2.687, 17.674], [6.378, 4.889, 17.917], [6.731, 2.274, 17.396], [0.62, 1.167, 13.863], [1.223, 9.02, 17.722], [2.878, 6.327, 19.157], [2.818, 10.112, 16.852], [10.13, 0.019, 22.799], [8.378, 4.117, 23.225], [4.877, 4.116, 23.232], [1.289, 10.333, 19.201], [8.381, 1.311, 23.174], [1.382, 9.371, 23.223], [4.895, 7.26, 19.485], [3.068, 2.571, 17.176], [1.321, 5.053, 19.53], [10.129, 9.046, 21.41], [8.378, 9.368, 23.225], [4.879, 6.559, 23.175], [3.131, 5.266, 22.801], [10.126, 1.269, 21.214], [3.131, 0.016, 22.802], [1.376, 6.56, 23.168], [1.322, 2.451, 19.463], [1.375, 1.312, 23.171], [8.289, 3.657, 17.755], [10.217, 6.316, 19.102], [8.488, 2.719, 14.951], [6.63, 0.017, 22.801], [3.132, 3.797, 21.41], [8.378, 2.681, 21.699], [5.181, 10.307, 18.737], [6.625, 3.798, 21.412], [3.131, 1.27, 21.219], [4.88, 9.367, 23.228], [10.191, 1.127, 19.046], [6.624, 6.52, 21.219], [2.92, 9.244, 14.209], [6.627, 9.048, 21.409], [8.221, -0.04, 19.121], [10.129, 6.519, 21.215], [8.378, 7.932, 21.699], [6.628, 5.266, 22.803], [10.066, 6.492, 15.757], [5.006, 2.536, 19.445], [8.406, 9.196, 17.614], [8.87, 4.886, 16.335], [4.831, 8.609, 17.843], [1.382, 4.118, 23.225], [3.13, 6.52, 21.217], [4.883, 1.31, 23.177], [5.257, 3.618, 15.506], [8.381, 6.558, 23.169], [4.898, 3.539, 17.464], [6.881, 6.421, 19.128], [10.13, 3.795, 21.41], [4.879, 7.93, 21.7], [1.381, 2.681, 21.698], [10.13, 5.266, 22.798], [3.483, 4.916, 17.95], [6.608, 1.219, 19.148], [6.69, 7.816, 17.643], [4.878, 2.679, 21.702], [6.628, 1.272, 21.217], [10.215, 2.712, 14.482], [6.578, 1.502, 15.052], [4.866, 8.859, 15.866], [0.68, 5.61, 17.303], [7.221, 4.883, 14.817], [6.373, 6.589, 12.65], [0.719, 8.472, 15.67], [2.997, 7.752, 17.734], [3.143, 1.058, 18.952], [3.112, 2.769, 14.797], [10.11, 10.316, 17.409], [8.268, 8.296, 12.684], [0.551, 9.236, 12.827], [2.558, 4.784, 11.878], [1.37, 8.19, 14.058], [6.83, 8.552, 14.74], [4.101, 0.297, 12.671], [8.315, 2.464, 19.566]]}, "run_times": ["melt and quench of 2 cells with the learned potential PET-MAD, 64 runs (162 atoms): 3,599 to 6,695 s each on 4 vCPUs (AMD EPYC, Intel Xeon).", "r²SCAN relaxation, 128 runs (162 atoms): 122 to 796 s each on 16 vCPUs (AMD EPYC, Intel Xeon).", "HSE06 single point, 4 runs (162 atoms): 448 to 781 s each on 16 vCPUs (AMD EPYC, Intel Xeon)."]}